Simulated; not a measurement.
{"series": "Capture at the levels of Os_Ge in rutile GeO₂", "what_changes": "the charge", "about": "These values are gathered from the members' own records, and the series may have further members that aren't given here. A pair of members is compared in the methods that have both. The methods disagree on it if two put it in opposite orders, each by more than any stated margin, and it's otherwise too close to tell if one is within that margin. Signs are counted likewise. A percentage is null where the mean size is within the margin. Agreement between methods doesn't show that they're right.", "quantities": [{"quantity": "the level above the valence band, in eV", "methods_and_checks": ["DFT, in supercells of 120 to 224 sites, with the screened hybrid HSE06, r²SCAN with 1/ε∞ of exact exchange (DD-r²SCAN), the middle-range hybrid HISS and plain r²SCAN. Each has its own band edges and its own curves, along the line between the two charges' minima. A small v is a vacancy. HSE06's levels passed their lab check, missing 55 measured ones, mostly in Si, Ge and GaN, by 0.13 eV on average (10% of the gap), while HISS's and r²SCAN's failed it. HSE06's differences within a host missed by 0.14 eV, nearly their own mean size, its only three in oxides were about 0.4 eV too shallow, and no gate oxide or silicon nitride was checked."], "members": [{"member": "(+2/+1)", "note": "Its own record has further notes.", "HSE06": 0.82, "DD-r²SCAN": 1.16, "HISS": 1.1, "r²SCAN": 0.23}, {"member": "(+1/0)", "note": "Its own record has further notes.", "HSE06": 1.69, "DD-r²SCAN": 2.27, "HISS": 2.19, "r²SCAN": 0.96}, {"member": "(0/-1)", "note": "It's outside the gap in r²SCAN.", "HSE06": 3.73, "DD-r²SCAN": 4.32, "HISS": 4.3, "r²SCAN": 2.96}], "agreement": {"margin": 0.03, "all methods": {"on_each_member's_sign": {"agree": 3, "disagree": 0}, "on_each_pair's_order": {"agree": 3, "disagree": 0}}, "DD-r²SCAN against HSE06": {"on_each_member's_sign": {"agree": 3, "disagree": 0}, "on_each_pair's_order": {"agree": 3, "disagree": 0}, "mean_difference": 0.503, "mean_absolute_difference_as_percent_of_the_mean_size": 24.2, "mean_absolute_difference_in_changes_between_members_as_percent_of_their_mean_size": 8.6}, "HISS against HSE06": {"on_each_member's_sign": {"agree": 3, "disagree": 0}, "on_each_pair's_order": {"agree": 3, "disagree": 0}, "mean_difference": 0.45, "mean_absolute_difference_as_percent_of_the_mean_size": 21.6, "mean_absolute_difference_in_changes_between_members_as_percent_of_their_mean_size": 10.0}, "r²SCAN against HSE06": {"on_each_member's_sign": {"agree": 3, "disagree": 0}, "on_each_pair's_order": {"agree": 3, "disagree": 0}, "mean_difference": -0.697, "mean_absolute_difference_as_percent_of_the_mean_size": 33.5, "mean_absolute_difference_in_changes_between_members_as_percent_of_their_mean_size": 6.2}}}, {"quantity": "the mean of the two charges' relaxation energies, in eV", "methods_and_checks": ["DFT, in supercells of 120 to 224 sites, with the screened hybrid HSE06, r²SCAN with 1/ε∞ of exact exchange (DD-r²SCAN), the middle-range hybrid HISS and plain r²SCAN. Each has its own band edges and its own curves, along the line between the two charges' minima. A small v is a vacancy. These missed their lab check: 20 in HSE06, mostly in GaN, were too large by 0.17 eV on average (53% of their mean), as an offset and not a factor, though changes within a host were good to 28%."], "members": [{"member": "(+2/+1)", "note": "Its own record has further notes.", "HSE06": 0.75, "DD-r²SCAN": 0.83, "HISS": 0.86, "r²SCAN": 0.66}, {"member": "(+1/0)", "note": "Its own record has further notes.", "HSE06": 0.71, "DD-r²SCAN": 0.75, "HISS": 0.78, "r²SCAN": 0.66}, {"member": "(0/-1)", "HSE06": 0.73, "DD-r²SCAN": 0.77, "HISS": 0.8, "r²SCAN": 0.63}], "agreement": {"margin": 0.03, "all methods": {"on_each_member's_sign": {"agree": 3, "disagree": 0}, "on_each_pair's_order": {"agree": 0, "disagree": 0, "too_close_to_tell": 3}}, "DD-r²SCAN against HSE06": {"on_each_member's_sign": {"agree": 3, "disagree": 0}, "on_each_pair's_order": {"disagree": 0}, "mean_difference": 0.0533, "mean_absolute_difference_as_percent_of_the_mean_size": 7.3, "mean_absolute_difference_in_changes_between_members_as_percent_of_their_mean_size": null}, "HISS against HSE06": {"on_each_member's_sign": {"agree": 3, "disagree": 0}, "on_each_pair's_order": {"disagree": 0}, "mean_difference": 0.0833, "mean_absolute_difference_as_percent_of_the_mean_size": 11.4, "mean_absolute_difference_in_changes_between_members_as_percent_of_their_mean_size": null}, "r²SCAN against HSE06": {"on_each_member's_sign": {"agree": 3, "disagree": 0}, "on_each_pair's_order": {"agree": 0, "disagree": 0, "too_close_to_tell": 3}, "mean_difference": -0.08, "mean_absolute_difference_as_percent_of_the_mean_size": 11.0, "mean_absolute_difference_in_changes_between_members_as_percent_of_their_mean_size": null}}}, {"quantity": "the classical barrier to capturing an electron, in eV, where the level is in the gap and the curves give one under 2.5", "methods_and_checks": ["DFT, in supercells of 120 to 224 sites, with the screened hybrid HSE06, r²SCAN with 1/ε∞ of exact exchange (DD-r²SCAN), the middle-range hybrid HISS and plain r²SCAN. Each has its own band edges and its own curves, along the line between the two charges' minima. A small v is a vacancy. These missed their lab check: half of 16 in HSE06 were 0.12 to 2.3 eV where the measured activation energy is under 0.09, so a high one doesn't show that the real capture is slow."], "members": [{"member": "(+2/+1)", "note": "Its own record has further notes."}, {"member": "(+1/0)", "note": "Its own record has further notes."}, {"member": "(0/-1)", "DD-r²SCAN": 0.0, "HISS": 0.0}]}, {"quantity": "the classical barrier to capturing a hole, in eV, where the level is in the gap and the curves give one under 2.5", "methods_and_checks": ["DFT, in supercells of 120 to 224 sites, with the screened hybrid HSE06, r²SCAN with 1/ε∞ of exact exchange (DD-r²SCAN), the middle-range hybrid HISS and plain r²SCAN. Each has its own band edges and its own curves, along the line between the two charges' minima. A small v is a vacancy. These missed their lab check: half of 16 in HSE06 were 0.12 to 2.3 eV where the measured activation energy is under 0.09, so a high one doesn't show that the real capture is slow."], "members": [{"member": "(+2/+1)", "note": "Its own record has further notes.", "HSE06": 0.0, "DD-r²SCAN": 0.04, "HISS": 0.02, "r²SCAN": 0.07}, {"member": "(+1/0)", "note": "Its own record has further notes.", "r²SCAN": 0.04}, {"member": "(0/-1)", "note": "HSE06's is over 2.5."}]}]}